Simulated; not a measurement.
{"formula": "Zr2Fe", "space_group": "C2/m", "property": "relaxed structure and formation energy", "method": {"name": "r²SCAN", "program": "dft", "known_error": "On magnetic metals in our tests, it missed measured formation enthalpies by 0.08 eV per atom and volumes by 2% on average. Its competing phases and elements may have used any of our builds. Put on one zero, their energies agreed within 0.13 meV per atom in nine of ten, but about one magnetic run in fifty ended in another state."}, "notes": ["A learned potential took the relaxation's first steps, and DFT finished it. No distortion of lower symmetry was looked for, except any that an order of spins or orbitals brings, so the crystal may be unstable against one.", "The hull is built from a list of measured and predicted phases of these elements, in the same method. Most of those were relaxed by a learned potential and then loosely by DFT, which in a few left the potential's cell as it was.", "In our tests the cohesive energies of 22 transition metals missed by 0.4 eV per atom on average, and a compound carries its elements' errors in proportion.", "The states at the Fermi level are averaged over about 0.1 eV.", "A label such as Zr1 counts that element's sites, in the structure's order.", "The formation energy is relative to ω-Zr (lower in r²SCAN than its usual form) and ferromagnetic bcc Fe.", "r²SCAN puts the magnetic metals Cr, Fe and Co too low in energy beside many of their compounds, so one that has been made can seem unstable, most of all where that element is among its competing phases. In our tests, the formation energies of CoSb, Co₂P, Zr₂Co, HfCo₂, FeGe, FeSi and Cr₃Si lay about 0.1 to 0.2 eV per atom above measured ones, but those of Pt's alloys with Cr or Fe (CrPt₃, FePt, FePt₃ and Fe₃Pt) lay about as far below.", "r²SCAN can give a metal moments that are too large, or that the real one lacks, and can choose the wrong order."], "values": {"formation_energy_eV_per_atom": 0.019, "energy_above_hull_meV_per_atom": 119, "cohesive_energy_eV_per_atom": 5.33, "band_gap_eV": 0.0, "states_at_fermi_level_per_eV_per_atom": 0.77, "unenhanced_sommerfeld_coefficient_mJ_per_K2_per_mol_of_atoms": 1.82, "density_g_per_cm3": 6.87, "volume_Å3_per_atom": 19.21, "magnetic_order": "antiferromagnetic", "kind_of_order_is_decided_in_this_method": true, "net_moment_μB_per_formula_unit": 0.0, "dimensions_of_bonding": 3, "is_polar": false, "nearest_neighbours_Å": {"Zr–Fe": 2.58}, "neighbours": {"Zr1": "5 Fe (2 at 2.62, 2 at 2.82 and 1 at 3.31 Å) and 10 Zr at 3.29 to 3.47 Å", "Zr2": "3 Fe (2 at 2.58 and 1 at 2.81 Å) and 10 Zr at 3.11 to 3.47 Å", "Fe": "8 Zr (7 at 2.58 to 2.82 and 1 at 3.31 Å) and 1 Fe at 2.66 Å"}, "lowest_mixture_of_other_formulas": [{"formula": "ZrFe2", "space_group": "Fd-3m", "share_of_atoms": 0.5, "formation_energy_eV_per_atom": -0.199, "structure_is_from": "the Materials Project"}, {"formula": "Zr", "share_of_atoms": 0.5}], "energy_above_that_mixture_meV_per_atom": 119}, "measured": ["Measured on Zr2Fe (I4/mcm): band gap 0 eV (a metal, no gap).", "Measured on Zr2Fe (phase not stated): band gap 0 eV (a metal, no gap).", "Measured on Zr2Fe (I4/mcm): volume 19.01 Å³/atom (diffraction)."], "structure": {"cell": {"a": 11.099, "b": 3.349, "c": 7.511, "beta": 124.33}, "sites": [["Zr", "4i", 0.0867, 0, 0.3737], ["Zr", "4i", 0.3384, 0, 0.929], ["Fe", "4i", 0.3646, 0, 0.3234]], "relaxed_in": "r²SCAN", "before_relaxation": {"source": "a calculated one from the Alexandria database", "space_group": "C2/m", "cell": {"a": 11.025, "b": 3.448, "c": 7.378, "beta": 125.93}, "sites": [["Zr", "4i", 0.0865, 0, 0.3675], ["Zr", "4i", 0.3302, 0, 0.9221], ["Fe", "4i", 0.3647, 0, 0.3337]]}}, "notes_on_the_results": {"notes": ["Another structure of this formula, a measured one (COD 1523794) in space group I4/mcm, lies 7 meV per atom below the crystal. That structure has a formation energy of 0.012 eV per atom and 19.0 Å³ per atom, and is listed with 6 atoms in its primitive cell. On its own mesh of k-points, that structure's gap is zero in r²SCAN."]}, "run_times": {"relaxation_and_ground_state": ["The learned potential PET-OMat, first guess at the structure, which DFT may not use (6 atoms): 10 s on 4 vCPUs (AMD EPYC).", "r²SCAN single point, 5 runs (6 atoms): from 22 s (432 k-points, spin-polarised, light settings) to 71 s (375 k-points, spin-polarised, light settings) on 4 vCPUs, summing to 3.1 min.", "r²SCAN single point, 21 runs (spin-polarised): from 9 s (6 atoms, 450 k-points, light settings) to 43 s (12 atoms, 225 k-points, light settings) on 16 vCPUs, summing to 7.8 min.", "r²SCAN relaxation, 2 runs (spin-polarised): 23 s (6 atoms, 375 k-points, 8 steps) and 40 s (12 atoms, 160 k-points, 6 steps) on 16 vCPUs.", "r²SCAN single point, 2 runs (6 atoms, spin-polarised, light settings): 80 s (375 k-points) and 2.0 min (384 k-points) on 4 vCPUs (Intel Xeon).", "r²SCAN single point with band energies (12 atoms, 378 k-points, bands at 261 k-points, spin-polarised): 28 s on 16 vCPUs (AMD EPYC).", "Together these used 2.9 vCPU-hours."]}}